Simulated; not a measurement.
{"formula": "BaPo", "space_group": "Fm-3m", "property": "phonon spectrum", "method": {"name": "harmonic phonons by finite displacements in r²SCAN+rVV10", "program": "The DFT code for the forces and phonopy 4.13 for the interpolation, with our own scripts for the force constants and sums", "known_error": "In our tests of r²SCAN on insulators without moments, the highest optical frequency at Γ, without any longitudinal shift, was typically 1.3% from the measured one (91 crystals) and the entropy at 298 K 1.2% (62), with nine in ten within about 6 and 4%, but one soft polar mode was 30% too low."}, "notes": ["The force constants are from frozen waves at 8 distinct wavevectors, on a superlattice that is at least 20 Å across.", "The LO–TO splitting is from Born charges and ε∞ found by perturbation theory with r²SCAN.", "The optical frequencies at Γ are without the shift of the longitudinal modes.", "The sums over the modes are given whether or not the crystal survives to each temperature, and leave out anharmonicity and thermal expansion.", "An instability between the calculated wavevectors could be missed, as could a weak one to a uniform strain.", "The Debye temperature is that of a Debye spectrum with the same mean frequency, and can lie far from the usual one, which rests on the sound waves.", "The dispersion's lines are in the reciprocal axes of the conventional cell, and run from Γ up to the wave that doubles the primitive cell. A point with * is interpolated, which is least sure for the lowest branches, and can make a real mode imaginary. At ζ = 0 the longitudinal modes have their shift for that direction.", "The vibrations are calculated without spin–orbit coupling, which can shift them with such heavy atoms.", "The remaining notes are on the crystal's structure and ground state.", "Nearly all the compounds of Po from which the hull is built are copies of like elements' compounds, so a missing competing phase is likelier than usual.", "Without spin–orbit coupling, the gap in r²SCAN+rVV10 of a compound of Pb, Bi or Po can be far wider than the real one, as it is in PbTe and Bi₂Te₃.", "With spin–orbit coupling a gap in r²SCAN+rVV10 is usually too narrow, so it needn't be nearer the real one than the gap without."], "structure": {"cell": {"a": 7.148}, "sites": [["Ba", "4a", 0, 0, 0], ["Po", "4b", 0.5, 0.5, 0.5]], "relaxed_in": "r²SCAN+rVV10", "starting_structure": "a calculated one from the Materials Cloud three-dimensional crystals database, as copied in the data set Massive Atomic Diversity"}, "values": {"has_imaginary_modes": false, "highest_frequency_cm-1": 119, "optical_frequencies_at_gamma_cm-1": [86, 86, 86], "highest_longitudinal_frequency_at_gamma_cm-1": 119, "frequencies_at_zone_boundary_cm-1": {"X": [34, 34, 52, 90, 90, 94], "L": [62, 62, 71, 71, 74, 111]}, "dispersion_cm-1": {"(ζ, 0, 0)": {"ζ = 0": [0, 0, 0, 86, 86, 119], "ζ = 1/4*": [15, 15, 38, 87, 87, 113], "ζ = 1/2": [25, 25, 66, 88, 88, 96], "ζ = 3/4*": [32, 32, 64, 89, 89, 90], "ζ = 1": [34, 34, 52, 90, 90, 94]}, "(ζ, ζ, 0)": {"ζ = 0": [0, 0, 0, 86, 86, 119], "ζ = 1/4*": [22, 36, 44, 81, 88, 114], "ζ = 1/2": [38, 62, 70, 71, 91, 100], "ζ = 3/4*": [47, 49, 57, 84, 93, 94], "ζ = 1": [34, 34, 52, 90, 90, 94]}, "(ζ, ζ, ζ)": {"ζ = 0": [0, 0, 0, 86, 86, 119], "ζ = 1/8*": [20, 20, 27, 85, 85, 118], "ζ = 1/4": [38, 38, 50, 82, 82, 116], "ζ = 3/8*": [53, 53, 67, 77, 77, 113], "ζ = 1/2": [62, 62, 71, 71, 74, 111]}}, "density_of_states": {"bin_width_cm-1": 10, "percent_of_modes": [0, 1, 3, 8, 12, 13, 13, 9, 21, 12, 6, 3]}, "mean_frequency_cm-1": 70, "mean_frequency_by_element_cm-1": {"Ba": 79, "Po": 61}, "debye_temperature_of_the_mean_frequency_K": 134, "widest_gap_cm-1": 0, "zero_point_energy_meV_per_atom": 13.0, "vibrational_free_energy_meV_per_atom": {"50 K": 11, "100 K": 0, "200 K": -38, "298 K": -88, "600 K": -287, "1000 K": -610}, "vibrational_entropy_J_per_K_mol_atoms": {"50 K": 13.2, "100 K": 27.5, "200 K": 44.0, "298 K": 53.8, "600 K": 71.1, "1000 K": 83.8}, "isochoric_heat_capacity_J_per_K_mol_atoms": {"50 K": 17.8, "100 K": 22.8, "200 K": 24.4, "298 K": 24.7, "600 K": 24.9, "1000 K": 24.9}, "isochoric_specific_heat_at_298_K_J_per_g_K": 0.143, "mean_on_site_force_constant_N_per_m": {"Ba": 54, "Po": 51}, "rms_displacement_along_one_axis_at_298_K_Å": {"Ba": 0.119, "Po": 0.119}, "rms_displacement_along_one_axis_at_0_K_Å": {"Ba": 0.042, "Po": 0.039}}, "ground_state": {"method": "r²SCAN+rVV10", "program": "dft", "energy_above_hull_meV_per_atom": 0, "magnetic_order": "none"}, "notes_on_the_results": {"notes": ["The zone's boundary is listed only where a wave doubles the cell. The softest mode there has 66% of its kinetic energy on Po and 34% on Ba, and moves the atoms mostly across the wavevector. Po moves furthest.", "The spectrum has no gap wider than 6 cm⁻¹."]}, "run_times": {"this_property": ["r²SCAN+rVV10 single point, 6 runs: from 5 s (2 atoms, 8×8×8 k-mesh) to 73 s (4 atoms, 256 k-points) on 4 vCPUs (AMD EPYC), summing to 4.2 min.", "r²SCAN+rVV10 single point, 6 runs (8 atoms, 128 k-points): 38 to 52 s each on 16 vCPUs (AMD EPYC), summing to 4.5 min.", "r²SCAN DFPT permittivity and Born charges with their ground state (2 atoms, 6×6×6 k-mesh, 6×6×6 k-mesh for the field's response in a reduced basis, 10×10×10 k-mesh for the sum of the electric susceptibility): 25 s on 4 vCPUs (AMD EPYC 9R45).", "phonopy, phonon spectrum and thermal properties from given force constants (2 atoms): 2 s on 4 vCPUs (AMD EPYC).", "phonopy, phonon density of states from given force constants (2 atoms): 2 s on 4 vCPUs (AMD EPYC).", "phonopy, phonon dispersion from given force constants (2 atoms): 2 s on 4 vCPUs (AMD EPYC).", "Together these used 90 vCPU-minutes."]}}